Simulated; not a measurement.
{"formula": "VCu", "space_group": "P2_1/m", "property": "electric field gradients and quadrupole couplings", "method": {"name": "r²SCAN", "program": "dft", "known_error": "In our tests on 74 crystals, none a known magnet or with a U, 83 quadrupole couplings lay typically 10% from the measured ones, but small ones can be far off, and in four salts with nearly degenerate d orbitals Fe's Mössbauer splittings were mostly 1.6 to 3 times too large."}, "notes": ["The gradients are for atoms at rest. Vzz is the tensor's principal value of largest size. A coupling is the size of eQVzz/h, for the isotope's tabulated quadrupole moment Q (Stone, IAEA, INDC(NDS)-0833, 2021).", "The gradients are those of the magnetic state, whose order, uneven filling of the orbitals or slight distortion can give a site a gradient or an asymmetry that the structure's symmetry forbids. Where it makes a site's atoms differ, the largest is given. An NQR line leaves out the hyperfine field of that order, which would split it.", "The remaining notes are on the crystal's structure and ground state.", "r²SCAN can give a metal moments that are too large, or that the real one lacks, and can choose the wrong order."], "caution": "Some of these results are doubtful; see the notes after them.", "structure": {"cell": {"a": 2.526, "b": 4.283, "c": 4.672, "beta": 90.62}, "sites": [["V", "2e", 0.0131, 0.25, 0.3404], ["Cu", "2e", 0.5019, 0.25, 0.8505]], "relaxed_in": "r²SCAN", "starting_structure": "a calculated one from the Alexandria database"}, "values": {"sites": {"V": {"Vzz_1e21_V_per_m2": 1.32, "asymmetry": 0.22, "isotope": "51V", "quadrupole_coupling_size_MHz": 1.65, "highest_NQR_line_MHz": 0.353}, "Cu": {"Vzz_1e21_V_per_m2": -0.7, "asymmetry": 0.81, "Vzz_axis": "along c", "isotope": "63Cu", "quadrupole_coupling_size_MHz": 3.73, "highest_NQR_line_MHz": 2.06}}}, "ground_state": {"method": "r²SCAN", "program": "dft", "energy_above_hull_meV_per_atom": 59, "magnetic_order": "antiferromagnetic"}, "notes_on_the_results": {"notes": ["By Löwdin's projections, Cu's d orbitals hold 9.66 electrons, and dxy + dx²−y² − (dxz + dyz)/2 − dz² is +0.02, with z along the axis of Vzz. These counts move charge from anions to cations, so they compare only between sites with like neighbours, and to about 0.03 electron. A positive imbalance makes Vzz more positive, but uneven p orbitals, which aren't counted, often outweigh it.", "At V, a coarser mesh of k-points may change the gradient by up to a quarter, or by 0.04 × 10²¹ V/m² where it is small.", "Where the asymmetry is near 1, Vzz's sign and axis say little."]}, "run_times": {"this_property": ["r²SCAN single point with electric field gradients, 2 runs (8 atoms, spin-polarised): 51 s (1,800 k-points) and 2.0 min (3,744 k-points) on 16 vCPUs (AMD EPYC).", "r²SCAN single point (8 atoms, 2,304 k-points, spin-polarised): 83 s on 16 vCPUs (AMD EPYC).", "Together these used 67 vCPU-minutes."]}}